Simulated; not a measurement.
{"formula": "SrZnC", "space_group": "C2/m", "property": "optical response and colour of a metal", "method": {"name": "r²SCAN", "program": "dft", "known_error": "In our tests on 21 metals, its reflectance near 633 nm missed the measured one by 4 percentage points in the median, but by 19 to 28 in copper, TiN and AuAl₂, and in an earlier test by 38 in VN."}, "notes": ["The spectrum is that of independent particles, without local fields or spin–orbit coupling. The free electrons' damping isn't calculated, but taken as 0.1 eV. The transitions between bands are smeared by 0.1 eV, and their lifetimes, which would smooth peaks and dips, are left out.", "The lowest plasmon is taken as the first energy at which ε₁ rises through zero with an ε₂ under 2, or under 5 if that zero is sharp. The strongest peak of energy loss can lie far higher."], "structure": {"cell": {"a": 7.617, "b": 4.131, "c": 8.678, "beta": 102.49}, "sites": [["Sr", "4i", 0.0767, 0, 0.2918], ["Zn", "4i", 0.3364, 0, 0.9981], ["C", "4i", 0.4209, 0, 0.4589]], "relaxed_in": "r²SCAN", "starting_structure": "a calculated one from the Alexandria database"}, "values": {"unscreened_plasma_energy_of_free_electrons_eV": 4.21, "least_unscreened_plasma_energy_over_polarisations_eV": 0.95, "polarisation_of_plasmon_and_onset": "in the direction in which the crystal conducts best", "lowest_plasmon_eV": 3.57, "interband_onset_eV": null, "width_of_clear_window_above_plasmon_eV": 0.0, "reflectance_percent": {"450 nm": 46, "550 nm": 56, "633 nm": 56, "650 nm": 56}, "permittivity_at_633_nm": {"ε1": -4.1, "ε2": 5.6}, "interband_ε2": {"0.5 eV": 20, "0.75 eV": 7.7, "1 eV": 6.8, "1.25 eV": 8.0, "1.5 eV": 9.0, "2 eV": 5.2, "3 eV": 3.3, "5 eV": 3.8}, "plasmonic_quality_−ε1/ε2_at_633_nm": 0.74, "colour_CIELAB": {"L*": 79, "a*": -3, "b*": 9, "C*": 9}, "sunlight_absorbed_by_an_opaque_piece_percent": 45, "daylight_through_a_10_nm_film_percent": 53, "width_of_hyperbolic_range_eV": 0.64, "absorption_of_a_small_sphere_in_water_um2_per_um3": {"400 to 700 nm": 49, "700 to 1350 nm": 8.0}, "mean_interband_ε2_from_800_to_2500_nm": 8.9}, "ground_state": {"method": "r²SCAN", "program": "dft", "energy_above_hull_meV_per_atom": 55, "magnetic_order": "none"}, "notes_on_the_results": {"notes": ["A reflectance is a flat surface's at normal incidence, and the colour is that of its mirror reflection in daylight. They and ε are means over polarisations. The film is free-standing, and the sunlight is AM1.5G. The sphere is far smaller than the wavelength, and a value for a range is a mean over photon energy.", "The crystal is so anisotropic that the film is calculated from the whole tensor of ε, and not from its mean. The film's value is the daylight that passes through flat grains which are much wider than the wavelength, averaged over all their orientations, for unpolarised light that falls face on. A single crystal 10 nm thick would pass 45 to 59%, depending on its orientation. A film whose grains are far smaller than its thickness would pass 53%, by Bruggeman's effective medium. We haven't tested either model of the grains against a measured film, and grains of a size between them can give a value outside both.", "The free electrons' plasma energy is 4.21 eV (5.2 along a, 5.0 along b and 0.9 perpendicular to the ab plane). The plasmon is given for light polarised in the direction in which the crystal conducts best. With the transitions between bands, the lowest plasmon lies at 3.57 eV, where that polarisation's ε₁ rises through zero and ε₂, with the free electrons' part, is 1.7.", "Up to 8 eV, the mean ε₂ of the transitions between bands has local peaks of 9.2 at 1.6 eV and 3.8 at 5.0 eV. For light polarised in the direction in which the crystal conducts best, the ε₂ of the transitions between bands is already over 1 at 0.3 eV, the lowest energy that is looked at, so no onset is given. It is over 1 at the plasmon, so no clear window, in which it would stay under 1, opens there.", "At 633 nm, by axis, ε is −9.3 + 7.0i along b, −8.6 + 5.2i along a and 5.4 + 4.6i perpendicular to the ab plane. Depending on the polarisation, the reflectance runs from 24 to 73%, a contrast of 50 points by the unrounded values.", "Between 0.5 and 5 eV, a small sphere of it in water absorbs with its most prominent peak at 2.78 eV, where its cross-section for each volume is 81 μm² per μm³ and ε is −3.4 + 2.5i for the polarisation that absorbs most. The sphere's plasmon needs ε₁ near −3.5 and a small ε₂.", "From 1.60 eV to 2.24 eV the crystal is hyperbolic: ε₁ is negative for one polarisation and positive for another, and in both larger in size than ε₂. The loss matters least at 2.12 eV, where ε is −7.2 + 4.3i along a and 6.0 + 4.7i perpendicular to the ab plane. Its lower end is set by the negative ε₁, and just beyond it ε is −12 + 12i along a. Its upper end is set by the positive ε₁, and just beyond it ε is 5.8 + 5.9i perpendicular to the ab plane. The next widest such range is from 2.68 to 2.88 eV.", "The remaining notes are on the crystal's structure and ground state.", "The crystal's relaxation began in space group P-1 with 6 atoms in the primitive cell, and ended within 0.03 Å of the higher symmetry of space group C2/m."]}, "run_times": {"this_property": ["r²SCAN single point with independent-particle optics (6 atoms, 480 k-points, 240-point k-mesh for the optics, 76 bands, k·p interpolation between the k-points): 29 s on 16 vCPUs (AMD EPYC)."]}}